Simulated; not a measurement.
{"formula": "AgBiSnS3", "space_group": "P2_1/m", "property": "refractive index and optical absorption", "method": {"name": "r²SCAN+rVV10 by independent particles, moved to HSE06's gap, without excitons, local fields, phonons or spin–orbit coupling", "program": "dft", "known_error": "In our tests on 54 crystals with direct gaps over 1.2 eV, it missed the refractive index measured below the gap by 3% on average, while Abbe numbers were about a quarter too high, and absorption near the edge was often only half the measured."}, "notes": ["If p, d or f levels of Bi form a band edge, spin–orbit coupling mixes them, which can shrink the spread between polarisations.", "The onsets share the error of HSE06's gap. In our tests on 56 compounds of Tl, Pb or Bi, HSE06 without spin–orbit coupling missed the measured gap by 0.5 eV on average, and was usually too wide.", "Coordinates of k are in the reciprocal axes of the conventional cell.", "The remaining notes are on the crystal's structure and ground state.", "r²SCAN+rVV10 puts Cu's and Ag's filled d levels too high, so such a compound's gap is typically 0.6 to 1.1 eV too narrow, and can close.", "With spin–orbit coupling a gap in r²SCAN+rVV10 is usually too narrow, so it needn't be nearer the real one than the gap without."], "caution": "Some of these results are doubtful; see the notes after them.", "values": {"refractive_index_at_long_wavelengths": 3.44, "electronic_permittivity": 11.8, "refractive_index_at_589_nm": 4.44, "refractive_index_at_589_nm_by_polarisation": {"at 34° from c": 4.0, "at 26° from a": 4.65, "along b": 4.65}, "birefringence_at_long_wavelengths": 0.386, "birefringence_at_589_nm": 0.649, "abbe_number": null, "onset_of_direct_absorption_at_1_per_μm_eV": 1.64, "onset_above_band_gap_eV": 0.12, "onset_of_direct_absorption_at_10_per_μm_eV": 2.15, "direct_absorption_at_589_nm_per_μm": 9.2, "efficiency_of_an_ideal_solar_cell_0.5_μm_thick_by_direct_absorption_percent": 26.9}, "structure": {"cell": {"a": 8.825, "b": 3.921, "c": 8.514, "beta": 98.43}, "sites": [["Ag", "2e", 0.1026, 0.25, 0.0695], ["Bi", "2e", 0.6408, 0.25, 0.6802], ["Sn", "2e", 0.7696, 0.25, 0.2168], ["S", "2e", 0.336, 0.25, 0.581], ["S", "2e", 0.3904, 0.25, 0.1118], ["S", "2e", 0.9998, 0.25, 0.7562]], "relaxed_in": "r²SCAN+rVV10", "starting_structure": "a calculated one from the Alexandria database"}, "ground_state": {"method": "r²SCAN+rVV10", "program": "dft", "energy_above_hull_meV_per_atom": 111, "magnetic_order": "none"}, "notes_on_the_results": {"notes": ["Every transition is moved up by 0.37 eV, which makes the least direct gap 1.60 eV, as in HSE06. The band gap in HSE06 is 1.52 eV, and without phonons nothing is absorbed between the two.", "The transition across r²SCAN+rVV10's least direct gap, at a point near k = (0.5, 0.08, 0), is allowed: its Kane energy 2|p|²/m is 1.24 eV, as a mean over polarisations.", "Some polarisation reaches 1 per μm at 1.60 eV, and at 1.83 eV all of them do, a spread of 0.23 eV. The first polarisation lies along b and the last at 11° from c, 90° apart.", "Up to 9 eV, the mean ε₂, smoothed by 0.1 eV, has a peak of 17 at 3.9 eV.", "Light of 589 nm lies above the direct gap, so the index there is the real part of a complex one, which we haven't tested and which can change fast with the wavelength. The mean index rises by 0.0528 from 656 to 486 nm, for an Abbe number of 65.3, which doesn't count, since the crystal absorbs at or near those wavelengths.", "Sunlight (AM1.5G) offers 28.2 mA/cm² above the band gap of 1.52 eV, of which a film 500 nm thick on a mirror, with no reflection at its front, absorbs 23.9 by direct transitions. With only the radiative loss of a perfect absorber with that gap, a film's efficiency would be 26.9%.", "Spin–orbit coupling, which is left out, narrows the least direct gap by 0.35 eV, and may move the onsets by as much. The absorption at 589 nm could then be much stronger. A solar cell's efficiency could be far from this one."]}, "run_times": {"this_property": ["HSE06 single point with band energies (12 atoms, 70 k-points, bands at 10 k-points): 35 s on 16 vCPUs (AMD EPYC).", "r²SCAN+rVV10 single point with independent-particle optics (12 atoms, 72 k-points, 120 bands, k·p interpolation between the k-points): 58 s on 4 vCPUs (AMD EPYC).", "r²SCAN+rVV10 single point with independent-particle optics (12 atoms, 72 k-points, 1 k-point for the optics, 19 empty bands): 30 s on 4 vCPUs (AMD EPYC).", "Together these used 15 vCPU-minutes."]}}